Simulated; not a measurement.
{"material": "amorphous SiO₂/largely crystalline HfO₂ with an oxide layer of 50% Ba and 50% Te", "family": "dipole layers between amorphous silica and largely crystalline hafnia", "design": {"dopant": "Te", "codopant": "Ba", "share": 50}, "added_cations_1e14_per_cm2": {"Ba": 3.63, "Te": 3.63}, "method": "Learned potentials made this structure. NEP89 quenched the two films, and PET-MAD relaxed them, and then, with every mass set to 25 u, melted the middle of the stack at 5000 K, held it at 3200 K for 4.5 ps, cooled it to 1400 K in 9 ps and then to 100 K, and relaxed it. r²SCAN at 500 eV (PAW, Γ point, dipole correction) then relaxed it for up to 12 steps, towards 0.12 eV/Å. Atoms tagged 0 stayed where the potentials put them, and those tagged 2 moved as one body. The undoped stacks' and crystalline oxides' values were calculated beforehand in the DFT code, with the same PAW files. A threshold shift is the vacuum step of a blank, which is the same stack with a layer of HfO₂, less this stack's.", "check_against_measurements": "This method missed its check: for six elements, differences between mean shifts were 0.32 V off, where 0.25 was allowed and predicting no change gives 0.44. That supports a large change's direction, and not its size. The other quantities are unchecked. No measured shift was compared for Ba. No measured shift was compared for Te.", "limits": "There is no silicon channel, gate metal or fixed charge, and the layer was put at the interface by hand. The potentials have no explicit long-range electrostatics. PET-MAD's energies favour large dipoles more than r²SCAN's do, so it probably exaggerates differences between layers. The slab's free faces can set its gap. The melt's height is fixed by an assumed volume for each oxide, which the added thickness mostly repeats.", "note": "This is one small glass. Its step scatters from glass to glass by 0.6 to 1.2 V, depending on the layer, so only the mean of many is a prediction. A state's shares are as the DFT code divides it among the atoms, and another division would give other shares.", "zero_of_the_shifts": "The blank only adds HfO₂ to HfO₂, which should shift nothing, yet its vacuum step lies 0.26 ± 0.05 V from that of the stack with no layer, for an unknown cause. So the zero of these shifts is unsure by about that much, and those from the blank were mostly more negative than the measured ones.", "threshold_shift_of_all_cells_V": {"mean": -1.042, "standard_error": 0.08, "cells": 127, "mean_from_the_stack_with_no_layer": -0.766}, "r2SCAN": {"vacuum_step_hafnia_less_silica_eV": 0.843, "slab_gap_eV": 3.005, "highest_filled_state_shares": {"O": 0.92, "Si": 0.0, "Hf": 0.03, "Ba": 0.03, "Te": 0.02}, "lowest_empty_state_shares": {"O": 0.46, "Si": 0.02, "Hf": 0.07, "Ba": 0.01, "Te": 0.44}, "threshold_shift_V": -1.727, "largest_force_left_eV_per_angstrom": 0.058, "dopants": {"Ba": {"effective_coordination_number": 5.95, "oxygen_bond_angstrom": 2.774, "share_of_its_oxygens_on_Si": 0.09, "share_of_its_oxygens_on_Hf": 0.73}, "Te": {"effective_coordination_number": 3.39, "oxygen_bond_angstrom": 1.936, "share_of_its_oxygens_on_Si": 0.0, "share_of_its_oxygens_on_Hf": 0.71}}, "Si_O_Si_bridges": 48, "oxygens_on_one_Si": 0, "O_O_bonds": 0}, "structure_from_the_learned_potentials": {"cell_angstrom": [10.5, 10.5, 30.0], "elements": "O Si O O O O Si O O O Si O O Si O O Si Si Si O O Si O O O Si Si O Si O O O Si O O Si Si O O Si O Si O Si O O O O Si Si O O Si O O Si O O Si O O O O O O O Si O O O Si O O O Hf O O O O O Hf O O Hf O O Hf O O O Hf O O O Hf O O O Hf O Hf O O O O O O O O O O O Hf O O Hf Hf Hf O O Hf O O Hf Hf Hf Hf Hf Hf Hf O O O Hf Hf Hf O O O O O O Hf O O O Ba Te O O O O Ba O O O O O O Te Te Ba Te Ba", "tags": "01001000101100110111010010110011010010011000100000010010000101110110111111221222111211221221211221211122211212222211212222212122211111112111121211111111111111111111", "positions_angstrom": [[7.891, 5.193, 6.378], [9.338, 1.777, 10.464], [6.822, 0.282, 8.108], [1.609, 0.13, 8.059], [1.873, 1.551, 10.351], [0.536, 1.276, 5.937], [8.693, 3.921, 7.043], [8.406, 7.182, 8.08], [3.518, 8.963, 12.054], [0.491, 7.145, 7.972], [8.825, 4.656, 10.148], [7.816, 1.713, 9.935], [2.058, 3.404, 5.429], [9.74, 7.282, 9.018], [9.659, 6.094, 10.2], [7.09, 8.884, 9.931], [4.563, 2.6, 8.317], [2.402, 7.948, 11.447], [3.262, 5.07, 11.526], [4.859, 5.18, 11.866], [5.439, 8.671, 7.812], [9.987, 9.314, 11.237], [3.94, 5.146, 5.29], [1.858, 6.798, 5.699], [3.038, 5.2, 9.923], [4.308, 0.776, 5.988], [6.035, 5.894, 10.99], [0.912, 8.607, 11.695], [6.03, 9.64, 8.962], [7.02, 7.79, 5.906], [6.067, 9.694, 12.221], [3.952, 1.068, 11.958], [7.302, 1.797, 8.374], [9.833, 8.732, 9.729], [4.41, 7.724, 5.544], [0.564, 7.515, 6.376], [7.104, 8.631, 11.518], [9.622, 7.086, 5.748], [4.414, 2.258, 5.24], [3.183, 2.196, 11.069], [9.836, 0.448, 11.326], [1.221, 1.483, 8.861], [6.127, 2.892, 8.415], [3.434, 6.524, 6.026], [7.962, 7.122, 15.844], [3.928, 3.719, 7.362], [5.436, 10.142, 5.631], [4.317, 1.161, 7.58], [8.194, 6.815, 6.499], [3.628, 3.622, 5.774], [8.135, 2.38, 7.09], [4.474, 7.326, 16.009], [0.884, 2.815, 6.358], [3.536, 6.479, 7.636], [10.138, 1.554, 9.085], [1.424, 10.497, 6.437], [8.848, 4.271, 8.603], [2.868, 0.084, 5.7], [5.616, 8.594, 6.195], [9.51, 3.372, 10.962], [0.703, 9.109, 6.118], [6.642, 7.124, 11.87], [2.798, 3.551, 11.932], [4.848, 10.132, 9.976], [10.112, 3.799, 6.269], [4.102, 2.653, 9.844], [3.688, 6.512, 9.205], [1.507, 2.741, 7.874], [5.27, 6.495, 9.677], [8.647, 8.772, 12.068], [4.586, 10.108, 11.594], [2.848, 7.746, 9.892], [3.992, 9.057, 20.66], [3.242, 6.208, 20.972], [10.142, 0.717, 23.231], [8.394, 10.101, 22.944], [10.034, 1.024, 21.112], [6.642, 9.779, 24.756], [8.393, 7.377, 22.752], [8.39, 2.128, 22.744], [6.299, 7.227, 16.936], [4.701, 0.822, 18.992], [3.553, 9.492, 17.433], [4.891, 8.632, 24.333], [0.434, 7.123, 16.118], [6.422, 5.991, 21.206], [1.391, 8.633, 24.337], [1.39, 4.855, 22.946], [7.013, 8.314, 20.389], [4.891, 10.102, 22.941], [8.391, 3.378, 24.33], [8.907, 1.85, 13.636], [8.392, 4.852, 22.944], [8.097, 4.524, 20.043], [8.244, 6.579, 20.462], [3.143, 2.086, 24.7], [3.146, 7.337, 24.709], [5.456, 3.773, 19.471], [6.642, 5.966, 23.235], [3.148, 0.933, 21.13], [1.318, 2.045, 20.653], [6.048, 5.016, 16.848], [4.889, 4.854, 22.945], [6.638, 7.338, 24.704], [6.64, 2.086, 24.698], [2.996, 3.293, 20.28], [7.463, 6.484, 18.455], [4.888, 7.379, 22.749], [0.354, 3.717, 14.702], [4.889, 2.128, 22.744], [10.138, 2.085, 24.703], [1.391, 10.103, 22.944], [3.141, 0.717, 23.229], [1.388, 7.381, 22.754], [9.46, 9.221, 16.945], [8.701, 2.687, 20.651], [8.393, 8.631, 24.335], [5.061, 0.44, 16.827], [3.14, 9.779, 24.757], [1.388, 2.13, 22.747], [4.89, 3.378, 24.33], [10.143, 9.778, 24.76], [10.139, 7.336, 24.712], [9.344, 6.745, 17.342], [10.141, 5.968, 23.238], [1.251, 6.874, 20.281], [1.39, 3.381, 24.332], [6.643, 0.715, 23.229], [3.14, 5.969, 23.237], [5.191, 7.582, 20.673], [6.385, 9.239, 17.242], [0.021, 3.378, 20.095], [6.747, 1.382, 21.032], [7.364, 4.06, 18.173], [3.669, 4.87, 19.374], [4.936, 2.084, 20.515], [6.64, 4.527, 24.758], [3.614, 1.927, 16.485], [1.479, 0.954, 19.006], [10.123, 6.079, 21.204], [0.163, 0.963, 15.685], [10.141, 4.526, 24.76], [3.012, 10.184, 19.401], [3.139, 4.527, 24.76], [4.562, 6.956, 18.656], [3.472, 4.42, 17.369], [8.294, 10.095, 19.165], [0.207, 1.971, 14.01], [5.544, 0.328, 15.033], [10.334, 8.987, 14.217], [9.127, 4.763, 17.297], [8.197, 2.262, 18.785], [10.05, 6.231, 13.937], [6.122, 2.462, 17.011], [1.914, 8.41, 19.148], [9.797, 7.419, 19.193], [2.454, 6.41, 12.145], [7.312, 4.926, 10.694], [1.742, 5.582, 18.916], [4.721, 3.538, 16.174], [0.526, 9.264, 15.92], [0.888, 3.204, 17.384], [3.147, 7.583, 17.357], [7.839, 10.175, 14.753]]}, "structure_after_r2SCAN": {"cell_angstrom": [10.5, 10.5, 30.0], "elements": "O Si O O O O Si O O O Si O O Si O O Si Si Si O O Si O O O Si Si O Si O O O Si O O Si Si O O Si O Si O Si O O O O Si Si O O Si O O Si O O Si O O O O O O O Si O O O Si O O O Hf O O O O O Hf O O Hf O O Hf O O O Hf O O O Hf O O O Hf O Hf O O O O O O O O O O O Hf O O Hf Hf Hf O O Hf O O Hf Hf Hf Hf Hf Hf Hf O O O Hf Hf Hf O O O O O O Hf O O O Ba Te O O O O Ba O O O O O O Te Te Ba Te Ba", "tags": "01001000101100110111010010110011010010011000100000010010000101110110111111221222111211221221211221211122211212222211212222212122211111112111121211111111111111111111", "positions_angstrom": [[7.891, 5.193, 6.378], [9.342, 1.783, 10.486], [6.822, 0.282, 8.108], [1.609, 0.13, 8.059], [1.878, 1.56, 10.342], [0.536, 1.276, 5.937], [8.693, 3.921, 7.043], [8.406, 7.182, 8.08], [3.534, 8.953, 12.031], [0.491, 7.145, 7.972], [8.858, 4.67, 10.145], [7.822, 1.734, 9.928], [2.058, 3.404, 5.429], [9.74, 7.282, 9.018], [9.692, 6.093, 10.17], [7.072, 8.885, 9.942], [4.563, 2.6, 8.317], [2.405, 7.93, 11.457], [3.287, 5.063, 11.522], [4.894, 5.137, 11.838], [5.439, 8.671, 7.812], [9.996, 9.307, 11.302], [3.94, 5.146, 5.29], [1.858, 6.798, 5.699], [3.06, 5.186, 9.913], [4.308, 0.776, 5.988], [6.044, 5.899, 10.982], [0.931, 8.6, 11.726], [6.03, 9.64, 8.962], [7.02, 7.79, 5.906], [6.057, 9.733, 12.22], [3.944, 1.062, 11.946], [7.302, 1.797, 8.374], [9.844, 8.71, 9.774], [4.41, 7.724, 5.544], [0.564, 7.515, 6.376], [7.09, 8.644, 11.534], [9.622, 7.086, 5.748], [4.414, 2.258, 5.24], [3.183, 2.2, 11.073], [9.818, 0.438, 11.316], [1.221, 1.483, 8.861], [6.127, 2.892, 8.415], [3.434, 6.524, 6.026], [7.628, 8.279, 15.774], [3.928, 3.719, 7.362], [5.436, 10.142, 5.631], [4.317, 1.161, 7.58], [8.194, 6.815, 6.499], [3.628, 3.622, 5.774], [8.135, 2.38, 7.09], [4.226, 8.575, 15.975], [0.884, 2.815, 6.358], [3.536, 6.479, 7.636], [10.139, 1.541, 9.088], [1.424, 10.497, 6.437], [8.848, 4.271, 8.603], [2.868, 0.084, 5.7], [5.616, 8.594, 6.195], [9.578, 3.393, 10.89], [0.703, 9.109, 6.118], [6.602, 7.14, 11.888], [2.81, 3.553, 11.924], [4.84, 10.136, 9.956], [10.112, 3.799, 6.269], [4.102, 2.64, 9.837], [3.683, 6.513, 9.213], [1.507, 2.741, 7.874], [5.271, 6.505, 9.672], [8.627, 8.729, 12.058], [4.571, 10.111, 11.572], [2.832, 7.742, 9.884], [3.858, 10.332, 20.575], [3.098, 7.486, 20.928], [10.001, 2.005, 23.19], [8.253, 11.389, 22.904], [9.892, 2.298, 21.058], [6.501, 11.067, 24.715], [8.252, 8.666, 22.711], [8.248, 3.416, 22.704], [6.02, 8.4, 16.939], [4.547, 2.106, 18.92], [3.368, 10.752, 17.364], [4.75, 9.92, 24.292], [0.129, 8.005, 15.945], [6.27, 7.249, 21.154], [1.25, 9.922, 24.296], [1.249, 6.143, 22.906], [6.878, 9.56, 20.297], [4.75, 11.39, 22.901], [8.25, 4.667, 24.29], [8.783, 2.319, 13.267], [8.251, 6.141, 22.904], [7.957, 5.752, 19.962], [8.091, 7.806, 20.438], [3.001, 3.374, 24.66], [3.005, 8.626, 24.668], [5.303, 5.034, 19.413], [6.5, 7.254, 23.195], [3.001, 2.198, 21.068], [1.173, 3.334, 20.618], [5.822, 6.235, 16.776], [4.748, 6.142, 22.905], [6.497, 8.626, 24.663], [6.499, 3.375, 24.658], [2.865, 4.585, 20.319], [7.277, 7.676, 18.408], [4.746, 8.667, 22.708], [-0.142, 4.347, 14.581], [4.748, 3.416, 22.704], [9.997, 3.373, 24.663], [1.25, 11.391, 22.903], [3.0, 2.005, 23.189], [1.247, 8.669, 22.714], [9.358, 10.13, 16.776], [8.543, 3.914, 20.587], [8.252, 9.919, 24.294], [4.936, 1.652, 16.763], [2.999, 11.068, 24.716], [1.247, 3.418, 22.706], [4.749, 4.667, 24.29], [10.002, 11.066, 24.719], [9.998, 8.624, 24.672], [9.092, 7.991, 17.315], [10.0, 7.257, 23.198], [1.113, 8.132, 20.269], [1.248, 4.669, 24.292], [6.502, 2.004, 23.188], [2.999, 7.257, 23.197], [5.046, 8.86, 20.647], [6.204, 10.444, 17.187], [-0.128, 4.617, 19.967], [6.612, 2.672, 20.96], [7.144, 5.27, 18.12], [3.503, 6.121, 19.344], [4.786, 3.346, 20.477], [6.499, 5.815, 24.718], [3.434, 3.096, 16.372], [1.345, 2.261, 18.949], [9.985, 7.342, 21.156], [-0.086, 1.694, 15.506], [9.999, 5.814, 24.72], [2.869, 11.475, 19.342], [2.998, 5.815, 24.72], [4.377, 8.205, 18.601], [3.271, 5.548, 17.363], [8.21, 11.3, 19.063], [0.001, 2.632, 13.848], [5.467, 1.564, 14.976], [10.064, 9.817, 13.945], [8.852, 5.962, 17.043], [8.042, 3.49, 18.697], [9.116, 6.595, 14.317], [5.911, 3.71, 16.959], [1.754, 9.679, 19.104], [9.62, 8.646, 19.133], [2.534, 6.412, 12.131], [7.342, 4.969, 10.679], [1.608, 6.867, 18.878], [4.48, 4.728, 16.122], [0.338, 10.026, 15.599], [0.646, 4.336, 17.318], [2.926, 8.866, 17.354], [7.55, 10.905, 14.637]]}, "run_times": ["melt and quench of 2 cells with the learned potential PET-MAD, 64 runs (164 atoms): 2,436 to 5,922 s each on 4 vCPUs (AMD EPYC, Intel Xeon).", "r²SCAN relaxation, 127 runs (164 atoms): 134 to 1,048 s each on 16 vCPUs (AMD EPYC, Intel Xeon).", "HSE06 single point, 4 runs (164 atoms): 400 to 877 s each on 16 vCPUs (AMD EPYC, Intel Xeon)."]}